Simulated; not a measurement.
{"title": "Diffusion of Ca through CsCl-type RuSi, by Si vacancies", "series": ["Ca in silicides, on a non-metal's site", "Guests in CsCl-type RuSi, on the Si site"], "method": "Plane-wave PAW DFT in our DFT code, in a neutral periodic cell of the ideal crystal, of fixed size, at 0 K, with no zero-point energy or spin–orbit coupling. The learned potential PET-OMat-S 1.0 proposed starting structures, and gives none of the values. r²SCAN relaxed them with quicker settings: a 2×2×2 k-mesh, a smearing of 0.2 eV, coarser grids, larger cores for a host's late metals, and plane waves that fade out around 390 eV. r²SCAN's energies are single points at those structures, on a 6×6×6 mesh (interpolated from a coarser one) with that cutoff at 450 eV and a search for lower electronic and magnetic states, and are extrapolated from a smearing of 0.1 eV to none. PBEsol, RPBE and optB86b-vdW gave single points on the coarse mesh, with spin only where r²SCAN has moments and with those structures stretched to each one's own lattice, and take r²SCAN's correction for the mesh.", "search": "The potential found 10 forms and tried 39 paths between them. r²SCAN then made 10 relaxations, screened the saddles that could matter by single points, and made 2 climbing-image elastic bands, from bent starts. No saddle's vibrations were calculated. The search allows one vacancy, within 5.3 Å of the guest, and at most one host atom on a wrong site, so it leaves out clusters of vacancies. This is diffusion through the perfect lattice, while in a real film grain boundaries are often much faster.", "definitions": "The migration barrier is the highest saddle of the lowest path found on which the guest can travel without end, over the defect's lowest form. The pair has to travel as a whole, so the vacancy must also get round the guest, or leave it and come back. A binding energy is positive where the two attract. The activation energies are the highest saddle over the lone guest on its site, with and without the cost of making the vacancy, and hold at low temperature while few guests are paired. But where a vacancy costs less than the binding energy, most guests on these sites are paired in equilibrium, so the one with equilibrium vacancies counts from the pair, and equals the migration barrier. Clusters aren't allowed for. A guest that prefers another sort of site has to pay that difference too. A removed host atom goes to a reservoir at either of two limits. Each is where the host meets that pure element (hexagonal close-packed Ru; diamond-cubic Si) or, if that comes first, where the other element's vacancies cost nothing. Each method has its own limits, which are named as in r²SCAN. These are outer bounds, which ignore antisites, the host's other compounds and any that the guest would form. A relaxation volume is by how much the defect would swell a free crystal, and directions are on the conventional cell's three axes.", "known_errors": "Against measurements, the main method's activation energies with equilibrium vacancies, taken at a pure element's chemical potential or midway between the two and not at these records' narrower limits, were 51% off on average (2.25 eV, and at worst 101% too high, for Mo in MoSi₂) for 10 cases in TiC, ZrC, NbC, NiAl, MoSi₂, TiSi₂, CoSi₂ and TiN, and 9 were too high. That misses our mark for the values. The other functionals erred alike. The cell's size and the search's limits explain a part. The rest, which wasn't tested, is probably that real samples are off stoichiometry, and diffuse by clusters of defects or along boundaries. So diffusion in a real film may be many decades faster. The barrier wasn't checked apart from the other terms. In tests, a final mesh 1.6 times as dense moved 9 barriers by 0.01 eV on average (0.4% of their size, and 0.03 eV at most), and 21 vacancies' formation energies by 0.03 eV on average (1.4% of their size, and 0.13 eV at most). Cells of twice the size moved 14 barriers by 0.09 eV on average (3.0% of their size, and 0.39 eV at most), and 12 vacancies' formation energies by 0.07 eV on average (2.3% of their size, and 0.29 eV at most). VASP in our DFT code's place moved 7 barriers by 0.01 eV on average (0.3% of their size, and 0.02 eV at most), and 4 vacancies' formation energies by 0.01 eV on average (0.3% of their size, and 0.02 eV at most). The search can miss a lower path or form. Of 53 routes that a test searched again, twice as hard and with other potentials, 4 ended with a saddle or a resting form over 0.1 eV lower, and 2 with one that much higher, by up to 23% of the barrier. Binding energies are less sure in proportion. The denser mesh moved 7 of them by 0.03 eV on average (9% of their size, and 0.06 eV at most), and the larger cells moved 10 by 0.04 eV (10%, and 0.14 eV at most).", "doubts": ["Some of these results are doubtful; see the notes after them."], "host": {"name": "CsCl-type RuSi", "structure": "CsCl type", "space_group": "Pm-3m (221)", "r²SCAN lattice constants, Å": [2.914, 2.914, 2.914], "r²SCAN bulk modulus, GPa": 279, "supercell": "108 sites, at least 12.36 Å from their images", "formation energy, eV per atom": {"r²SCAN": -0.65, "PBEsol": -0.71, "RPBE": -0.6, "optB86b-vdW": -0.59}, "r²SCAN mean Bader charges, e": {"Ru": -0.78, "Si": 0.78}, "r²SCAN chemical potentials, in eV from the pure elements'": {"Si-rich": {"Ru": -1.3, "Si": 0.0}}}, "values": {"migration barrier, eV": {"r²SCAN": 2.41, "PBEsol": 2.38, "RPBE": 2.19, "optB86b-vdW": 2.33}, "vacancy's formation energy, eV": {"against pure Si": {"PBEsol": 0.92, "RPBE": 0.47, "optB86b-vdW": 0.6}, "Ru-rich (where Si vacancies cost nothing)": {"r²SCAN": 0.0, "PBEsol": 0.0, "RPBE": 0.0, "optB86b-vdW": 0.0}, "Si-rich": {"PBEsol": 0.92, "RPBE": 0.47, "optB86b-vdW": 0.6}}, "activation energy with equilibrium vacancies, eV": {"Ru-rich (where Si vacancies cost nothing)": {"r²SCAN": 2.7, "PBEsol": 2.61, "RPBE": 2.32, "optB86b-vdW": 2.47}, "Si-rich": {"r²SCAN": 2.97, "PBEsol": 3.53, "RPBE": 2.79, "optB86b-vdW": 3.07}}, "binding energy of the lowest pair, eV": {"r²SCAN": -0.29, "PBEsol": -0.23, "RPBE": -0.13, "optB86b-vdW": -0.13}, "activation energy at a fixed concentration of vacancies, eV": {"r²SCAN": 2.7, "PBEsol": 2.61, "RPBE": 2.32, "optB86b-vdW": 2.47}, "r²SCAN binding energy of a pair 5.05 Å apart, eV": -0.32, "the path's highest hop that moves the guest": {"in which": "the guest moves 2.68 Å", "its top over the lowest pair, eV": {"r²SCAN": 2.41, "PBEsol": 2.38, "RPBE": 2.19, "optB86b-vdW": 2.33}}, "directions": "That barrier is for travel in all three dimensions."}, "rates": {"about": "Each is log₁₀ of a rate in s⁻¹, as ν exp(−E/kT) with that functional's energy. ν is 5.8 THz, the frequency in a sine-shaped well of the limiting hop's r²SCAN height, length and mass. That leaves out the entropy and the number of equivalent hops, which can add two or more decades, and an error of 0.1 eV is 0.75 decades at 400 °C.", "one pair's passages over the highest saddle": {"100 °C": {"r²SCAN": -19.8, "PBEsol": -19.4, "RPBE": -16.8, "optB86b-vdW": -18.8}, "400 °C": {"r²SCAN": -5.3, "PBEsol": -5.1, "RPBE": -3.6, "optB86b-vdW": -4.7}, "800 °C": {"r²SCAN": 1.4, "PBEsol": 1.6, "RPBE": 2.5, "optB86b-vdW": 1.8}}}, "the lowest form, in r²SCAN": {"form": "The guest is on a site of Si, 0.0 Å from its centre. Empty site: Si (4.1 Å from the guest).", "guest's nearest atoms' distances, Å": {"Ru": [2.65, 2.65, 2.66, 2.66, 2.66, 2.66, 2.66, 2.66], "Si": [2.9, 2.91, 2.91, 2.91, 2.92, 2.92]}, "guest's Bader charge, e": 1.11, "guest's Bader volume, Å³": 9.4, "guest's moment, μB": 0.0, "relaxation volume, Å³": 2.3, "atoms around the guest (x y z from it, Å)": "Ru 1.51 1.57 1.51; Ru 1.51 -1.57 1.51; Ru 1.53 1.53 -1.54; Ru -1.54 -1.53 1.54; Ru 1.53 -1.53 -1.54; Ru -1.54 1.53 1.54; Ru -1.54 -1.53 -1.54; Ru -1.54 1.53 -1.53; Si 0.03 2.90 0.03; Si 0.03 -2.90 0.03; Si 0.10 0.00 2.91; Si 2.91 0.00 0.11; Si 0.00 0.00 -2.92; Si -2.92 0.00 0.00"}, "the highest saddle, in r²SCAN": {"on a hop in which": "the guest moves 2.68 Å", "guest's nearest atoms' distances, Å": {"Ru": [2.44, 2.44, 2.44, 2.44]}, "guest's Bader charge, e": 1.14, "guest's Bader volume, Å³": 11.0, "guest's moment, μB": 0.0, "relaxation volume, Å³": 7.7, "atoms around the guest (x y z from it, Å)": "Ru -1.72 0.00 1.73; Ru -1.71 0.00 -1.73; Ru 1.72 0.00 1.73; Ru 1.72 0.00 -1.73; Si -2.87 1.43 0.00; Si -2.87 -1.43 0.00; Si 2.87 1.43 0.00; Si 2.87 -1.43 0.00; Si 0.00 1.43 2.87; Si 0.00 -1.43 2.87; Si 0.00 1.43 -2.88; Si 0.00 -1.43 -2.88"}, "path": {"about": "Energies here are r²SCAN's with the quicker settings, over form A, which is the lowest with the final ones. These hops can be repeated without end, and each round advances the guest by 2.06 Å along [1 0 -1] on average.", "forms": {"A": {"energy, eV": 0.0, "form": "The guest is on a site of Si, 0.0 Å from its centre. Empty site: Si (4.1 Å from the guest)."}, "B": {"energy, eV": 0.25, "form": "The guest is on a site of Si, 0.12 Å from its centre. Empty site: Si (2.8 Å from the guest)."}}, "hops": [{"from": "A", "to": "B", "in which": "an atom of Si moves 2.71 Å", "top, eV": 1.81}, {"from": "B", "to": "B", "in which": "the guest moves 2.68 Å", "top, eV": 2.26}, {"from": "B", "to": "A", "in which": "an atom of Si moves 2.71 Å", "top, eV": 1.81}]}, "notes_on_the_results": {"doubts": ["In r²SCAN the guest and a vacancy on the Si sites still repel by 0.32 eV when 5.05 Å apart. If that comes from the cell's size, that site's solution, binding and activation energies are off by up to as much."]}, "run_times": ["r²SCAN relaxation of the perfect supercell, in our DFT code (108 atoms): 90 s on 16 vCPUs (Intel Xeon).", "r²SCAN single points at the full cutoff, on the fine mesh with a search for lower electronic states, and on the coarse mesh, in our DFT code, 6 runs (107 to 108 atoms): 42 to 57 s each on one H100.", "single points in PBEsol, RPBE, optB86b-vdW, in our DFT code, 4 runs (107 to 108 atoms): 11 to 33 s each on one H100.", "relaxations of a reference crystal or molecule in each functional, in our DFT code, 8 runs (2 to 8 atoms): 6 to 19 s each on 8 vCPUs (AMD EPYC, Intel Xeon 6975P-C).", "a search for forms and paths with the learned potential PET-OMat-S 1.0, which only proposes structures (107 atoms): 468 s on 8 vCPUs (Intel Xeon).", "a stretch of the search for the lowest path, which is many r²SCAN relaxations and elastic bands, in our DFT code (107 atoms): 44 s on one H100.", "a search for single sites' forms with the learned potential PET-OMat-S 1.0, which only proposes structures, 2 runs (107 to 108 atoms): 36 to 144 s each on 4 vCPUs (AMD EPYC, Intel Xeon).", "r²SCAN relaxations of one site, in our DFT code, 2 runs (107 to 108 atoms): 53 to 81 s each on 8 vCPUs (AMD EPYC, AMD EPYC 9755)."]}